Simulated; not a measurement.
{"formula": "MgTlP", "space_group": "R-3m", "property": "band gap", "method": {"name": "HSE06, without phonons or spin–orbit coupling, but for the values that name the coupling", "program": "dft", "known_error": "In our tests HSE06 closed several narrow gaps, of up to 0.3 eV, and an optical one of 0.75 eV. A zero can also be false where the real crystal has a lower symmetry."}, "structure": {"cell": {"a": 4.282, "c": 28.336}, "sites": [["Mg", "6c", 0, 0, 0.2006], ["Tl", "6c", 0, 0, 0.3781], ["P", "6c", 0, 0, 0.1076]], "relaxed_in": "r²SCAN+rVV10", "starting_structure": "a calculated one from the Alexandria database"}, "values": {"band_gap_eV": 0.0, "band_gap_with_spin_orbit_eV": 0.0}, "ground_state": {"method": "r²SCAN+rVV10", "program": "dft", "energy_above_hull_meV_per_atom": 55, "band_gap_eV": 0.0, "band_gap_with_spin_orbit_eV": 0.0, "magnetic_order": "none"}, "notes_on_the_results": {"notes": ["The valence and conduction bands overlap, by at least 0.25 eV.", "When HSE06 is made self-consistent with spin–orbit coupling, any gap is still under 0.05 eV."]}, "run_times": {"this_property": ["HSE06 single point (6 atoms, 100 k-points): 12 s on 16 vCPUs (Intel Xeon).", "HSE06+SOC single point (6 atoms, 100 k-points): 39 s on 16 vCPUs (AMD EPYC).", "Together these used 14 vCPU-minutes."]}}